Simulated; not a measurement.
{"formula": "KPt2S3", "space_group": "R-3m", "property": "Seebeck coefficient against doping and temperature", "of": {"carriers": "holes"}, "method": {"name": "Boltzmann equation at a constant relaxation time, on r²SCAN's bands with spin–orbit coupling", "program": "The DFT code and BoltzTraP2 26.3.1", "known_error": "In our only tests with gaps over 1 eV in r²SCAN, on three oxides and TiCoSb, whose gaps reach 2.2 eV, it fell short of all 14 measured coefficients, typically by a third."}, "notes": ["BoltzTraP2 interpolated the bands from 111 k-points that symmetry leaves distinct, and misses further points near the edges by about 4 meV.", "Each mass is that of one parabolic band with as many holes and the same conductivity or Seebeck coefficient. Those are of the holes alone, and count the undoped crystal's own among them.", "The values without an axis are for grains of all orientations side by side.", "While one sign of carrier conducts, the coefficient depends on how the relaxation time changes with energy, and not on its length. The second set of values has scattering in proportion to the density of states, which in doped crystals missed measurements by more, nearly always falling short, and sometimes had the wrong sign.", "The highest power factor is sought among the dopings of 10¹⁷ to 10²¹ per cm³ that give the coefficient the carriers' own sign, and leave the Fermi level within 0.5 eV of the gap.", "Doping only moves the Fermi level in the static crystal's bands, which is crude at 10²¹ per cm³. Phonon drag and polarons are left out, and whether the crystal can be so doped or so heated isn't calculated.", "The remaining notes are on the crystal's structure and ground state.", "The gap in r²SCAN is typically 20 to 30% too narrow, by our tests."], "caution": "Some of these results are doubtful; see the notes after them.", "structure": {"cell": {"a": 7.087, "c": 19.208}, "sites": [["K", "6c", 0, 0, 0.194], ["Pt", "3a", 0, 0, 0], ["Pt", "9e", 0.5, 0, 0], ["S", "18h", 0.1704, 0.8296, 0.0613]], "relaxed_in": "r²SCAN", "starting_structure": "a measured one from the Crystallography Open Database"}, "values": {"net_doping_per_cm3": [1e+18, 1e+19, 1e+20, 1e+21], "seebeck_coefficient_microvolt_per_K": {"300 K": [687, 489, 291, 95], "600 K": [739, 540, 342, 142], "900 K": [608, 580, 383, 188]}, "seebeck_coefficient_with_scattering_by_density_of_states_microvolt_per_K": {"300 K": [644, 446, 253, 76], "600 K": [714, 516, 318, 122], "900 K": [159, 554, 366, 172]}, "seebeck_coefficient_by_axis_microvolt_per_K": {"a": {"300 K": [692, 494, 296, 97], "600 K": [743, 544, 346, 147], "900 K": [595, 588, 392, 198]}, "c": {"300 K": [675, 476, 280, 90], "600 K": [728, 529, 331, 129], "900 K": [651, 555, 357, 155]}}, "conductivity_over_relaxation_time_1e18_per_ohm_m_s": {"300 K": [0.013, 0.13, 1.3, 11], "600 K": [0.009, 0.09, 0.89, 7.5], "900 K": [0.0071, 0.063, 0.62, 5.4]}, "conductivity_over_relaxation_time_by_axis_1e18_per_ohm_m_s": {"a": {"300 K": [0.014, 0.14, 1.4, 12], "600 K": [0.0099, 0.099, 0.98, 8.3], "900 K": [0.0081, 0.071, 0.7, 6.2]}, "c": {"300 K": [0.012, 0.12, 1.1, 8.9], "600 K": [0.0072, 0.072, 0.71, 5.8], "900 K": [0.005, 0.046, 0.46, 3.8]}}, "undoped_seebeck_coefficient_microvolt_per_K": {"900 K": -602}, "undoped_seebeck_coefficient_with_scattering_by_density_of_states_microvolt_per_K": {"900 K": -737}, "undoped_seebeck_coefficient_by_axis_microvolt_per_K": {"a": {"900 K": -629}, "c": {"900 K": -458}}, "undoped_conductivity_over_relaxation_time_1e18_per_ohm_m_s": {"900 K": 0.006}, "undoped_conductivity_over_relaxation_time_by_axis_1e18_per_ohm_m_s": {"a": {"900 K": 0.0076}, "c": {"900 K": 0.0029}}, "undoped_carriers_of_each_sign_per_cm3": {"900 K": 1.3e+17}, "fermi_level_below_the_valence_band_top_eV": {"300 K": [-0.15, -0.09, -0.02, 0.06], "600 K": [-0.35, -0.23, -0.11, 0.03], "900 K": [-0.57, -0.4, -0.22, -0.03]}, "conductivity_mass_in_electron_masses": {"300 K": [2.1, 2.1, 2.1, 2.5], "600 K": [3.1, 3.1, 3.2, 3.8], "900 K": [4.5, 4.5, 4.5, 5.2]}, "seebeck_mass_in_electron_masses": {"300 K": [4.5, 4.5, 4.4, 3.4], "600 K": [3.3, 3.3, 3.3, 2.8], "900 K": [3.1, 3.1, 3.0, 2.9]}, "highest_power_factor_over_relaxation_time_1e10_W_per_m_K2_s": {"300 K": 15, "600 K": 17, "900 K": 19}, "doping_at_that_power_factor_per_cm3": {"300 K": 4e+20, "600 K": 5e+20, "900 K": 9e+20}, "seebeck_coefficient_at_that_power_factor_microvolt_per_K": {"300 K": 180, "600 K": 196, "900 K": 194}, "gap_of_these_bands_eV": 1.32}, "ground_state": {"method": "r²SCAN", "program": "dft", "energy_above_hull_meV_per_atom": 0, "magnetic_order": "none"}, "notes_on_the_results": {"notes": ["The undoped crystal's own electrons and holes change the coefficient by 10 μV/K or more up to 10¹⁸ per cm³ at 900 K, and the second set's often at heavier doping and lower temperature too. Those values hang on the gap, and on giving electrons and holes the same relaxation time. r²SCAN usually makes a gap too narrow. HSE06 gives these bands a gap of 2.03 eV.", "The bands have a gap of 1.32 eV, against a gap of 1.42 eV without spin–orbit coupling.", "Within 0.3 eV of their top, the valence bands have maxima at the zone-boundary point k = (0, 0.5, 1) (3 valleys), at Γ (one valley, 0.15 eV lower) and at a point near k = (0.18, 0.2, 1.48) (one valley, 0.22 eV lower). Here k is in the reciprocal axes of the conventional cell. Valleys with a barrier of under 15 meV between them count as one.", "The undoped values hang on the gap, and the coefficient above all on the assumption that electrons and holes have the same relaxation time. At 300 and 600 K the gap is too wide for the sums to give them."]}, "run_times": {"this_property": ["r²SCAN+SOC single point with band energies, 3 runs (12 atoms, 50 k-points): from 12 s (bands at 24 k-points) to 18 s (bands at 82 k-points) on 16 vCPUs (AMD EPYC), summing to 44 s.", "BoltzTraP2, band interpolation and Boltzmann transport (12 atoms, 13 bands, 111 irreducible k-points): 5 s on 4 vCPUs (AMD EPYC).", "BoltzTraP2, band interpolation and search for valleys (12 atoms, 13 bands, 111 irreducible k-points): 4 s on 4 vCPUs (AMD EPYC).", "Together these used 12 vCPU-minutes."]}}